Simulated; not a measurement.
{"formula": "Cu2HgGeTeS3", "space_group": "Cm", "property": "electronic permittivity and Born charges", "method": {"name": "HSE06 perturbation theory, with the ions held, on the structure from r²SCAN", "program": "dft", "known_error": "In our tests of HSE06 on 19 crystals without moments, the electronic permittivity was typically 2% from the measured one, and at worst 35% too low."}, "notes": ["The structure's stability wasn't tested in HSE06.", "The values leave out spin–orbit coupling.", "The remaining notes are on the crystal's structure and ground state.", "r²SCAN puts Cu's and Ag's filled d levels too high, so such a compound's gap is typically 0.6 to 1.1 eV too narrow, and can close."], "caution": "Some of these results are doubtful; see the notes after them.", "structure": {"cell": {"a": 8.054, "b": 8.013, "c": 6.686, "beta": 125.65}, "sites": [["Cu", "4b", 0, 0.223, 0], ["Hg", "2a", 0.4894, 0, 0.4715], ["Ge", "2a", 0.9614, 0, 0.4617], ["Te", "2a", 0.3535, 0, 0.764], ["S", "2a", 0.8818, 0, 0.7364], ["S", "4b", 0.3461, 0.2755, 0.2049]], "relaxed_in": "r²SCAN", "starting_structure": "a calculated one from the Open Quantum Materials Database"}, "values": {"electronic_permittivity": null, "refractive_index": null, "principal_refractive_indices": null, "birefringence": null, "reflectance_below_the_gap": null, "electronic_polarisability_Å3_per_formula_unit": null, "electronic_permittivity_tensor": null, "born_charges_e": null}, "ground_state": {"method": "r²SCAN", "program": "dft", "energy_above_hull_meV_per_atom": 73, "magnetic_order": "none"}, "notes_on_the_results": {"notes": ["The numbers that follow are only as calculated, and are too unsure to count as results. The response to a field didn't converge with the k-points of our usual mesh, and no finer one was run.", "Electronic permittivity ε∞, with the ions held: 7.86 along b, and from 8.32 to 8.62 in the plane of a and c, with a mean of 8.26. Well below the gap and above the vibrations, the mean gives a refractive index of 2.875, and the birefringence is 0.132.", "Born charges in e, as means over directions: Cu +0.90, Hg +2.76 (principal values +2.23, +3.01 and +3.05), Ge +2.83, Te −1.13 (principal values −1.80, −1.03 and −0.56), S1 −2.07 (principal values −3.12, −1.90 and −1.18), S2 −2.10 (principal values −3.04, −1.90 and −1.37).", "Where the gap without exact exchange is narrow or closed, as it is here, HSE06's electronic permittivity can be far off."]}, "run_times": {"this_property": ["HSE06 single point (8 atoms, 48 k-points): 30 s on 16 vCPUs (AMD EPYC).", "HSE06 DFPT permittivity and Born charges with their ground state (8 atoms, 48 k-points): 27 min on 16 vCPUs (AMD EPYC).", "Together these used 7.5 vCPU-hours."]}}